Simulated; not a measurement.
{"formula": "C11H9CdN7O4", "space_group": "P-1", "property": "spin–orbit splittings at the band edges", "method": {"name": "r²SCAN with spin–orbit coupling", "program": "dft", "known_error": "In our tests on 11 semiconductors with no atom heavier than tellurium, r²SCAN's split-off energies were typically 5% under the measured ones (in Carrier and Wei, arXiv:cond-mat/0403409), while its gaps are usually too narrow, and its spin splittings have had only one test against measurement (Sakano et al., arXiv:1205.3005)."}, "notes": ["The bands, and so the gap, were made self-consistent with spin–orbit coupling, with no atom moved.", "The crystal has an inversion, which with time reversal keeps every level twofold, so no band's spins are split.", "Coordinates of k are in the reciprocal axes of the conventional cell.", "The remaining notes are on the crystal's structure and ground state.", "In a crystal of molecules, the gap in r²SCAN+rVV10 was typically 35 to 45% narrower than by G₀W₀ in our tests."], "structure": {"cell": {"a": 7.613, "b": 9.521, "c": 10.593, "alpha": 111.08, "beta": 89.76, "gamma": 112.7}, "sites": [["Cd", "2i", 0.1389, 0.1993, 0.1548], ["C", "2i", 0.0637, 0.4191, 0.8427], ["C", "2i", 0.2043, 0.6915, 0.9355], ["C", "2i", 0.2312, 0.5486, 0.9199], ["C", "2i", 0.2431, 0.5955, 0.2546], ["C", "2i", 0.2617, 0.6712, 0.6129], ["C", "2i", 0.2657, 0.5206, 0.5875], ["C", "2i", 0.3437, 0.7662, 0.302], ["C", "2i", 0.3838, 0.2694, 0.6212], ["C", "2i", 0.4353, 0.788, 0.7006], ["C", "2i", 0.4662, 0.1682, 0.6362], ["C", "2i", 0.4989, 0.5627, 0.331], ["O", "2i", 0.0291, 0.1563, 0.3552], ["O", "2i", 0.1085, 0.9714, 0.2251], ["O", "2i", 0.1972, 0.0239, 0.961], ["O", "2i", 0.3219, 0.264, 0.9619], ["N", "2i", 0.0324, 0.6535, 0.8722], ["N", "2i", 0.05, 0.025, 0.3351], ["N", "2i", 0.0531, 0.514, 0.1849], ["N", "2i", 0.2991, 0.119, 0.9036], ["N", "2i", 0.3178, 0.4967, 0.2699], ["N", "2i", 0.4349, 0.5514, 0.6574], ["N", "2i", 0.4601, 0.2846, 0.273], ["H", "2i", 0.018, 0.2872, 0.8086], ["H", "2i", 0.1501, 0.6961, 0.5756], ["H", "2i", 0.1671, 0.3961, 0.524], ["H", "2i", 0.2345, 0.2186, 0.576], ["H", "2i", 0.3001, 0.82, 0.9886], ["H", "2i", 0.2778, 0.843, 0.2877], ["H", "2i", 0.3557, 0.5411, 0.9597], ["H", "2i", 0.3786, 0.0366, 0.6013], ["H", "2i", 0.4867, 0.9207, 0.7476]], "relaxed_in": "r²SCAN+rVV10", "starting_structure": "a measured one from the Crystallography Open Database"}, "values": {"r²SCAN_gap_without_the_coupling_eV": 3.01, "r²SCAN_gap_with_the_coupling_eV": 3.01, "valence_top_at": "near k = (0.08, −0.37, 0.54)", "conduction_bottom_at": "near k = (−0.46, 0.08, 0.25)", "valence_spin_splitting_meV": 0, "valence_spin_splitting_coefficient_α_eV_Å": 0, "conduction_spin_splitting_meV": 0, "conduction_spin_splitting_coefficient_α_eV_Å": 0}, "ground_state": {"method": "r²SCAN+rVV10", "program": "dft", "energy_above_hull_meV_per_atom": 406, "magnetic_order": "none"}, "notes_on_the_results": {"notes": ["Without the coupling, neither edge is a threefold level that lies clear of the other bands, so no split-off energy is given.", "The remaining notes are on the crystal's structure and ground state.", "Its volume ends 6% smaller than in the measured structure from which it began. The calculation leaves out thermal and zero-point expansion."]}, "run_times": {"this_property": ["r²SCAN single point, 2 runs (64 atoms): 12 s (18 k-points) and 45 s (64 k-points) on 16 vCPUs (Intel Xeon).", "r²SCAN single point with band energies, 3 runs (64 atoms, 18 k-points): from 40 s (bands at 30 k-points) to 62 s (bands at 94 k-points) on 16 vCPUs (Intel Xeon), summing to 2.4 min.", "r²SCAN+SOC single point with band energies (64 atoms, 18 k-points, with a search for the band edges over many further k-points): 2.6 min on 16 vCPUs (Intel Xeon).", "Together these used 95 vCPU-minutes."]}}